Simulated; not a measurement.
{"formula": "K3IBrCl", "space_group": "P2_1/m", "property": "spin–orbit splittings at the band edges", "method": {"name": "r²SCAN with spin–orbit coupling", "program": "dft", "known_error": "In our tests on 11 semiconductors with no atom heavier than tellurium, r²SCAN's split-off energies were typically 5% under the measured ones (in Carrier and Wei, arXiv:cond-mat/0403409), while its gaps are usually too narrow, and its spin splittings have had only one test against measurement (Sakano et al., arXiv:1205.3005)."}, "notes": ["The bands, and so the gap, were made self-consistent with spin–orbit coupling, with no atom moved.", "The crystal has an inversion, which with time reversal keeps every level twofold, so no band's spins are split.", "The remaining notes are on the crystal's structure and ground state.", "The gap of a halide in r²SCAN+rVV10 is typically 25 to 35% too narrow, by our tests.", "With spin–orbit coupling a gap in r²SCAN+rVV10 is usually too narrow, so it needn't be nearer the real one than the gap without."], "values": {"r²SCAN_gap_without_the_coupling_eV": 4.72, "r²SCAN_gap_with_the_coupling_eV": 4.53, "valence_top_at": "Γ", "conduction_bottom_at": "Γ", "valence_spin_splitting_meV": 0, "valence_spin_splitting_coefficient_α_eV_Å": 0, "conduction_spin_splitting_meV": 0, "conduction_spin_splitting_coefficient_α_eV_Å": 0}, "structure": {"cell": {"a": 8.033, "b": 4.616, "c": 12.138, "beta": 102.35}, "sites": [["K", "2e", 0.043, 0.25, 0.1621], ["K", "2e", 0.2335, 0.25, 0.5077], ["K", "2e", 0.5618, 0.25, 0.1654], ["I", "2e", 0.6493, 0.25, 0.6908], ["Br", "2e", 0.2358, 0.25, 0.9516], ["Cl", "2e", 0.87, 0.25, 0.3597]], "relaxed_in": "r²SCAN+rVV10", "starting_structure": "a calculated one from the Alexandria database"}, "ground_state": {"method": "r²SCAN+rVV10", "program": "dft", "energy_above_hull_meV_per_atom": 31, "magnetic_order": "none"}, "notes_on_the_results": {"notes": ["Without the coupling, neither edge is a threefold level that lies clear of the other bands, so no split-off energy is given."]}, "run_times": {"this_property": ["r²SCAN single point, 2 runs (12 atoms): 8 s (24 k-points) and 13 s (96 k-points) on 4 vCPUs (Intel Xeon).", "r²SCAN single point with band energies (12 atoms, 24 k-points, bands at 57 k-points): 12 s on 16 vCPUs (Intel Xeon).", "r²SCAN single point with band energies (12 atoms, 24 k-points, bands at 5 k-points): 10 s on 4 vCPUs (Intel Xeon).", "r²SCAN+SOC single point with band energies (12 atoms, 24 k-points, with a search for the band edges over many further k-points): 18 s on 16 vCPUs (Intel Xeon).", "Together these used 10 vCPU-minutes."]}}